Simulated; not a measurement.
{"formula": "Co2Pd4As3", "space_group": "Amm2", "property": "electric field gradients and quadrupole couplings", "method": {"name": "r²SCAN", "program": "dft", "known_error": "In our tests on 74 crystals, 83 quadrupole couplings of various elements lay typically 10% from the measured ones, and within 25% four times in five, though small ones can be far off."}, "notes": ["The gradients are for atoms at rest. Vzz is the tensor's principal value of largest size. A coupling is the size of eQVzz/h, for the isotope's tabulated quadrupole moment Q (Stone, IAEA, INDC(NDS)-0833, 2021). A site's number counts its element's sites in the structure's order.", "The remaining notes are on the crystal's structure and ground state.", "r²SCAN puts the magnetic metals Cr, Fe and Co too low in energy beside many of their compounds, so one that has been made can seem unstable, most of all where that element is among its competing phases."], "caution": "Some of these results are doubtful; see the notes after them.", "structure": {"cell": {"a": 3.687, "b": 10.706, "c": 6.424}, "sites": [["Co", "4d", 0, 0.1291, 0], ["Pd", "2a", 0, 0, 0.3891], ["Pd", "2b", 0.5, 0, 0.7251], ["Pd", "4e", 0.5, 0.1994, 0.3347], ["As", "2b", 0.5, 0, 0.1056], ["As", "4d", 0, 0.1751, 0.6469]], "relaxed_in": "r²SCAN", "starting_structure": "a calculated one, made by putting other elements into a structure from the Materials Project or the Crystallography Open Database and relaxing it with the learned potential PET-OMat"}, "values": {"sites": {"Co": {"Vzz_1e21_V_per_m2": 1.59, "asymmetry": 0.45, "isotope": "59Co", "quadrupole_coupling_size_MHz": 16.2, "highest_NQR_line_MHz": 3.4}, "Pd1": {"Vzz_1e21_V_per_m2": null}, "Pd2": {"Vzz_1e21_V_per_m2": null}, "Pd3": {"Vzz_1e21_V_per_m2": null}, "As1": {"Vzz_1e21_V_per_m2": -6.72, "asymmetry": 0.92, "Vzz_axis": "along a", "isotope": "75As", "quadrupole_coupling_size_MHz": 50.5, "highest_NQR_line_MHz": 28.6}, "As2": {"Vzz_1e21_V_per_m2": -9.85, "asymmetry": 0.93, "Vzz_axis": "at 22° to its shortest bond (to Co)", "isotope": "75As", "quadrupole_coupling_size_MHz": 74.1, "highest_NQR_line_MHz": 42.0}}}, "ground_state": {"method": "r²SCAN", "program": "dft", "energy_above_hull_meV_per_atom": 49, "magnetic_order": "none"}, "notes_on_the_results": {"notes": ["In 10²¹ V/m², Vzz comes out as −1.38 (asymmetry 0.67) at Pd1, −1.74 (asymmetry 0.98) at Pd2 and +1.8 (asymmetry 0.82) at Pd3. That isn't given as a value, since it's what is left of large parts that cancel, on which our codes have disagreed.", "By Löwdin's projections, As1's p orbital along the axis of Vzz holds 1.27 electrons, and the two across it 1.22 each on average; As2's p orbital along the axis of Vzz holds 1.25 electrons, and the two across it 1.18 each on average. These counts move charge from anions to cations, so they compare only between sites with like neighbours, and to about 0.03 electron. In our tests an imbalance of under 0.2 electron followed the gradient poorly.", "At Co, a coarser mesh of k-points may change the gradient by up to a quarter, or by 0.04 × 10²¹ V/m² where it is small.", "Where the asymmetry is near 1, Vzz's sign and axis say little."]}, "run_times": {"this_property": ["r²SCAN single point with electric field gradients, 2 runs (9 atoms): 34 s (1,440 k-points) and 55 s (3,120 k-points) on 16 vCPUs (AMD EPYC).", "r²SCAN single point (9 atoms, 704 k-points): 64 s on 4 vCPUs (AMD EPYC).", "Together these used 28 vCPU-minutes."]}}